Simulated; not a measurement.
{"formula": "Al2Ge2O7", "space_group": "P2_1/c", "property": "electronic permittivity and Born charges", "method": {"name": "HSE06 perturbation theory, with the ions held, on the structure from r²SCAN", "program": "dft", "known_error": "In our tests of HSE06 on 19 crystals without moments, the electronic permittivity was typically 2% from the measured one, and at worst 35% too low."}, "notes": ["The indices and the reflectance, at normal incidence, hold well below the gap and above the vibrations, and the polarisability is by Clausius and Mossotti's relation. A single permittivity is a mean over directions, and the single index and the reflectance follow from the mean electronic permittivity. The principal indices are listed lowest first, and the birefringence is their spread.", "Tensors have x along a and y in the plane of a and b, and a Born tensor is that of the atom at its site's listed position, with a row for each direction of the field. An element's sites are numbered in the structure's order.", "The structure's stability wasn't tested in HSE06.", "The remaining notes are on the crystal's structure and ground state.", "The gap in r²SCAN is typically 20 to 30% too narrow, by our tests."], "values": {"electronic_permittivity": 2.92, "refractive_index": 1.71, "principal_refractive_indices": [1.691, 1.711, 1.723], "birefringence": 0.032, "reflectance_below_the_gap": 0.068, "electronic_polarisability_Å3_per_formula_unit": 11.6, "electronic_permittivity_tensor": [[2.97, 0, 0.01], [0, 2.93, 0], [0.01, 0, 2.86]], "born_charges_e": [{"site": "Al", "mean": 2.98, "tensor": [[2.86, 0.28, 0.06], [0.03, 2.9, 0.04], [0.2, -0.21, 3.19]]}, {"site": "Ge", "mean": 3.47, "tensor": [[3.53, 0.22, -0.03], [0.15, 3.63, -0.04], [-0.09, -0.15, 3.24]]}, {"site": "O1", "mean": -1.91, "tensor": [[-1.99, 0.68, 0.75], [0.66, -1.95, -0.64], [0.86, -0.71, -1.79]]}, {"site": "O2", "mean": -1.89, "tensor": [[-1.94, -0.45, -0.17], [-0.56, -1.71, -0.06], [-0.34, -0.12, -2.02]]}, {"site": "O3", "mean": -1.7, "tensor": [[-1.43, -0.37, 0.09], [-0.23, -2.16, 0.2], [0.1, 0.34, -1.5]]}, {"site": "O4", "mean": -1.91, "tensor": [[-2.02, -0.46, -0.34], [-0.51, -1.67, -0.13], [-0.31, -0.17, -2.02]]}]}, "structure": {"cell": {"a": 4.972, "b": 9.604, "c": 5.405, "beta": 104.47}, "sites": [["Al", "4e", 0.335, 0.1912, 0.6622], ["Ge", "4e", 0.1613, 0.6017, 0.3199], ["O", "2a", 0, 0, 0], ["O", "4e", 0.1016, 0.2194, 0.3303], ["O", "4e", 0.3067, 0.0092, 0.6436], ["O", "4e", 0.4306, 0.7113, 0.4969]], "relaxed_in": "r²SCAN", "starting_structure": "a calculated one from the Alexandria database"}, "ground_state": {"method": "r²SCAN", "program": "dft", "energy_above_hull_meV_per_atom": 73, "magnetic_order": "none"}, "notes_on_the_results": {"notes": ["The remaining notes are on the crystal's structure and ground state.", "Another structure of this formula, a measured one (COD 1001676) in space group C2/c, lies 45 meV per atom below the crystal."]}, "run_times": {"this_property": ["HSE06 single point (22 atoms, 12 k-points): 10 s on 16 vCPUs (AMD EPYC).", "HSE06 DFPT permittivity and Born charges with their ground state (22 atoms, 12 k-points, further k-points of its own for the field's response): 55 s on 16 vCPUs (AMD EPYC).", "Together these used 17 vCPU-minutes."]}}